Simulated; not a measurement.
{"formula": "Y5PdAu4", "space_group": "P4/mmm", "property": "optical response and colour of a metal", "method": {"name": "r²SCAN", "program": "dft", "known_error": "In our tests on 21 metals, its reflectance near 633 nm missed the measured one by 4 percentage points in the median, but by 19 to 28 in copper, TiN and AuAl₂, and in an earlier test by 38 in VN."}, "notes": ["The spectrum is that of independent particles, without local fields or spin–orbit coupling. The free electrons' damping isn't calculated, but taken as 0.1 eV. The transitions between bands are smeared by 0.1 eV, and their lifetimes, which would smooth peaks and dips, are left out.", "A reflectance is a flat surface's at normal incidence, and the colour is that of its mirror reflection in daylight. They and ε are means over polarisations. The film is free-standing and has that mean ε, and the sunlight is AM1.5G. The sphere is far smaller than the wavelength, and a value for a range is a mean over photon energy. The dip is the lowest clear local minimum from 390 to 750 nm, and its place is only rough.", "r²SCAN puts the filled d bands of Au too high, so any transitions from them begin too low, in a true metal by some tenths of an eV.", "The lowest plasmon is taken as the first energy at which ε₁ rises through zero with an ε₂ under 2, or under 5 if that zero is sharp. The strongest peak of energy loss can lie far higher. Over 8 eV ε₁ often grazes zero, so the plasmon can be many eV wide, and another zero could have counted. Its energy hasn't been tested against measurement."], "values": {"unscreened_plasma_energy_of_free_electrons_eV": 5.08, "least_unscreened_plasma_energy_over_polarisations_eV": 4.35, "polarisation_of_plasmon_and_onset": "across c", "lowest_plasmon_eV": 11.17, "interband_onset_eV": null, "reflectance_percent": {"450 nm": 31, "550 nm": 32, "633 nm": 57, "650 nm": 61}, "permittivity_at_633_nm": {"ε1": -4.3, "ε2": 4.7}, "dip_in_reflectance": {"wavelength_nm": 400, "reflectance_percent": 27}, "interband_ε2": {"0.5 eV": 72, "0.75 eV": 39, "1 eV": 22, "1.25 eV": 12, "1.5 eV": 6.0, "2 eV": 4.4, "3 eV": 5.6, "5 eV": 8.0}, "plasmonic_quality_−ε1/ε2_at_633_nm": 0.92, "colour_CIELAB": {"L*": 67, "a*": 16, "b*": 9, "C*": 18}, "sunlight_absorbed_by_an_opaque_piece_percent": 37, "daylight_through_a_10_nm_film_percent": 59, "width_of_hyperbolic_range_eV": 0.0, "absorption_of_a_small_sphere_in_water_um2_per_um3": {"400 to 700 nm": 32, "700 to 1350 nm": 5.6}, "mean_interband_ε2_from_800_to_2500_nm": 27}, "structure": {"cell": {"a": 3.563, "c": 17.9}, "sites": [["Y", "1a", 0, 0, 0], ["Y", "2g", 0, 0, 0.2016], ["Y", "2g", 0, 0, 0.4035], ["Pd", "1d", 0.5, 0.5, 0.5], ["Au", "2h", 0.5, 0.5, 0.1008], ["Au", "2h", 0.5, 0.5, 0.3035]], "relaxed_in": "r²SCAN", "starting_structure": "a calculated one from the Alexandria database"}, "ground_state": {"method": "r²SCAN", "program": "dft", "energy_above_hull_meV_per_atom": 45, "magnetic_order": "none"}, "notes_on_the_results": {"notes": ["The free electrons' plasma energy is 5.08 eV (5.4 across c and 4.3 along c). The plasmon is given for light polarised across c, where the crystal conducts best. That polarisation's ε₁ first rises through zero at 2.27 eV, but with an ε₂ of 4.9 that is too damped to count as a plasmon. With such a loss a zero counts only if its width is under a fifth of its energy, and this one's width is 0.79 eV. The lowest zero that is sharp, or has little loss, is the plasmon at 11.17 eV.", "Up to 8 eV, the mean ε₂ of the transitions between bands has a local peak of 8.7 at 4.8 eV. For light polarised across c, the ε₂ of the transitions between bands is already over 1 at 0.3 eV, the lowest energy that is looked at, so no onset is given. A clear window, in which it stays under 1 just above the plasmon, is looked for only where the plasmon lies under 5 eV.", "Between 0.5 and 5 eV, a small sphere of it in water absorbs with its most prominent peak at 2.02 eV, where its cross-section for each volume is 46 μm² per μm³ and ε is −3.1 + 4.4i for the polarisation that absorbs most. The sphere's plasmon needs ε₁ near −3.5 and a small ε₂.", "From 5.82 eV to 5.89 eV, ε₁ is negative for one polarisation and positive for another. But to count as hyperbolic it has to be larger in size than ε₂ in both, and no such range is 0.05 eV wide. Within that stretch it comes nearest at 5.86 eV, where ε is −0.31 + 8.3i across c and 0.31 + 7.9i along c."]}, "run_times": {"this_property": ["r²SCAN single point with independent-particle optics (10 atoms, 288 k-points, 174 bands, k·p interpolation between the k-points): 3.0 min on 4 vCPUs (AMD EPYC)."]}}